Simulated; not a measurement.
{"formula": "YSbSe3", "space_group": "P2_1/m", "property": "relaxed structure and formation energy", "method": {"name": "r²SCAN+rVV10", "program": "dft", "known_error": "On layered crystals in our tests, it missed measured formation enthalpies by 0.08 eV per atom and volumes by 1.9% on average. Its competing phases and elements may have used any of our builds. Put on one zero, their energies agreed within 0.13 meV per atom in nine of ten, but about one magnetic run in fifty ended in another state."}, "notes": ["A learned potential took the relaxation's first steps, and DFT finished it. No distortion of lower symmetry was looked for, except any that an order of spins or orbitals brings, so the crystal may be unstable against one.", "The values with spin–orbit coupling rest on a further run, with no atom moved. All the others leave it out.", "The hull is built from a list of measured and predicted phases of these elements, in the same method. Most of those were relaxed by a learned potential and then loosely by DFT, which in a few left the potential's cell as it was.", "In our tests the cohesive energies of 22 transition metals missed by 0.4 eV per atom on average, and a compound carries its elements' errors in proportion.", "A label such as Se1 counts that element's sites, in the structure's order.", "The formation energy is relative to hcp Y (ferromagnetic in r²SCAN+rVV10, unlike the real metal; the moments lower that metal by about 40 meV per Y atom), rhombohedral Sb and trigonal Se.", "Our list of phases has no other structure of this formula, so none was compared.", "Without spin–orbit coupling, a narrow gap in r²SCAN+rVV10 of a compound of Sb, Te, Hg or Tl can be too wide as well as too narrow."], "structure": {"cell": {"a": 7.237, "b": 4.044, "c": 9.69, "beta": 90.37}, "sites": [["Y", "2e", 0.0745, 0.25, 0.1839], ["Sb", "2e", 0.4128, 0.25, 0.7979], ["Se", "2e", 0.1, 0.25, 0.6569], ["Se", "2e", 0.4211, 0.25, 0.3424], ["Se", "2e", 0.7718, 0.25, 0.9921]], "relaxed_in": "r²SCAN+rVV10", "before_relaxation": {"source": "a calculated one from the Alexandria database", "space_group": "P2_1/m", "cell": {"a": 7.259, "b": 4.082, "c": 10.286, "beta": 90.16}, "sites": [["Y", "2e", 0.0749, 0.25, 0.173], ["Sb", "2e", 0.4131, 0.25, 0.8057], ["Se", "2e", 0.0952, 0.25, 0.6743], ["Se", "2e", 0.4175, 0.25, 0.3278], ["Se", "2e", 0.7672, 0.25, 0.9945]]}}, "values": {"formation_energy_eV_per_atom": -1.21, "energy_above_hull_meV_per_atom": 30, "cohesive_energy_eV_per_atom": 4.26, "band_gap_eV": 1.05, "gap_is_direct": false, "least_direct_gap_eV": 1.44, "density_g_per_cm3": 5.24, "volume_Å3_per_atom": 28.36, "magnetic_order": "none", "formation_energy_with_spin_orbit_eV_per_atom": -1.205, "band_gap_with_spin_orbit_eV": 1.0, "least_direct_gap_with_spin_orbit_eV": 1.39, "dimensions_of_bonding": 2, "is_polar": false, "nearest_neighbours_Å": {"Sb–Se": 2.64, "Y–Se": 2.84}, "neighbours": {"Y": "6 Se at 2.84 to 2.93 Å [YSe₆ octahedron, angles 85 to 96°]", "Sb": "6 Se (3 at 2.64 to 2.72 and 3 at 3.17 to 3.20 Å)", "Se1": "1 Sb at 2.64 Å and 2 Y at 2.84 Å", "Se2": "2 Sb at 2.72 Å and 1 Y at 2.93 Å", "Se3": "3 Y (1 at 2.86 and 2 at 2.87 Å) and 3 Sb (2 at 3.17 and 1 at 3.20 Å)"}, "lowest_mixture_of_other_formulas": [{"formula": "Sb2Se3", "space_group": "Pnma", "share_of_atoms": 0.5, "formation_energy_eV_per_atom": -0.289, "structure_is_from": "the Materials Project"}, {"formula": "Y2Se3", "space_group": "Fddd", "share_of_atoms": 0.5, "formation_energy_eV_per_atom": -2.192, "structure_is_from": "the Materials Project"}], "energy_above_that_mixture_meV_per_atom": 30}, "notes_on_the_results": {"notes": ["Through its 6 Se, Y shares edges with 4 Y and 5 Sb, and corners with 3 Sb. Through its 6 Se, Sb shares edges with 5 Y and 4 Sb, and corners with 3 Y.", "The strongest bonds, judged by their lengths, form layers, and the shortest contact between those is Se–Se at 3.83 Å.", "No moments survive from a start with parallel spins.", "The band gap is indirect, from a point near k = (0.5, 0.05, 0) to the zone-boundary point k = (0, 0, 0.5). The least direct gap lies at a point near k = (0.06, 0, −0.42). Here k is in the reciprocal axes of the conventional cell."]}, "run_times": {"relaxation_and_ground_state": ["The learned potential PET-MAD, first guess at the structure, which DFT may not use (10 atoms): 12 s on 4 vCPUs (AMD EPYC).", "r²SCAN+rVV10 single point, 2 runs (10 atoms): 8 s (24 k-points) and 16 s (36 k-points, spin-polarised) on 4 vCPUs (AMD EPYC).", "r²SCAN+rVV10 relaxation, 2 runs (10 atoms): 10 s (140 k-points, 2 steps) and 16 s (36 k-points, 9 steps) on 16 vCPUs (AMD EPYC).", "r²SCAN+rVV10 single point with band energies (10 atoms, 36 k-points, bands at 86 k-points): 14 s on 16 vCPUs (AMD EPYC).", "r²SCAN+rVV10 single point with band energies, 2 runs (10 atoms, 36 k-points): 13 s (bands at 22 k-points) and 16 s (bands at 29 k-points) on 4 vCPUs (AMD EPYC).", "r²SCAN+rVV10+SOC single point with band energies (10 atoms, 24 k-points, bands at 15 k-points): 14 s on 16 vCPUs (AMD EPYC).", "Together these used 19 vCPU-minutes."]}}